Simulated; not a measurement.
{"formula": "K6Na3GaSb4", "space_group": "P6_3/mmc", "property": "band gap under pressure", "method": {"name": "r²SCAN+rVV10, from cells of slightly less and more volume with the shape and atoms relaxed, at 0 K", "program": "dft", "known_error": "In our tests of r²SCAN on nine mostly stiff crystals without moments, the gap's dE/d ln V was on average 1.0 eV from the measured one and its dE/dP 7 meV per GPa, though a soft crystal's error per GPa can be many times that."}, "notes": ["The slopes leave out spin–orbit coupling, which can change them.", "The remaining notes are on the crystal's structure and ground state.", "Without spin–orbit coupling, a narrow gap in r²SCAN+rVV10 of a compound of Sb, Te, Hg or Tl can be too wide as well as too narrow."], "structure": {"cell": {"a": 10.103, "c": 10.422}, "sites": [["K", "12k", 0.208, 0.416, 0.5384], ["Na", "6h", 0.1153, 0.2306, 0.25], ["Ga", "2c", "1/3", "2/3", 0.25], ["Sb", "2a", 0, 0, 0], ["Sb", "6h", 0.482, 0.964, 0.25]], "relaxed_in": "r²SCAN+rVV10", "starting_structure": "a calculated one from the Materials Project"}, "values": {"gap_slope_with_pressure_meV_per_GPa": null, "gap_slope_with_log_volume_eV": null, "least_direct_gap_slope_with_log_volume_eV": -1.42, "hydrostatic_bulk_modulus_GPa": 19.9}, "ground_state": {"method": "r²SCAN+rVV10", "program": "dft", "energy_above_hull_meV_per_atom": 0, "band_gap_eV": 1.12, "band_gap_with_spin_orbit_eV": 1.05, "magnetic_order": "none"}, "notes_on_the_results": {"notes": ["With 2% less and more volume (steps of 0.02 in ln V), and the shape and atoms relaxed, the pressure changes by +0.42 and −0.38 GPa, which is a bulk modulus of 19.9 GPa. Each 1% of volume changes a by 0.34% and c by 0.33%.", "The r²SCAN+rVV10 gap changes by +23 meV when squeezed and by −33 meV when stretched. Those make no single slope, as the bottom of the conduction bands moves to another k-point when squeezed. The squeezed side alone gives a dE/d ln V of −1.17 eV and the stretched side −1.63, and neither counts as a result.", "The least direct gap changes by +28 meV when squeezed and by −29 meV when stretched, so its dE/d ln V is −1.42 eV and its dE/dP is 71.6 meV per GPa."]}, "run_times": {"this_property": ["r²SCAN+rVV10 relaxation in a fixed cell, 5 runs (28 atoms, 4×4×4 k-mesh): from 15 s (2 steps) to 39 s (4 steps) on 16 vCPUs (AMD EPYC), summing to 2.3 min.", "r²SCAN+rVV10 single point with band energies, 3 runs (28 atoms, 3×3×3 k-mesh, bands at 26 k-points): 24 to 27 s each on 16 vCPUs (AMD EPYC), summing to 75 s.", "Together these used 56 vCPU-minutes."]}}